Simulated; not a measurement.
{"formula": "Li3Pd2Sn", "space_group": "Fddd", "property": "Mössbauer parameters", "of": {"nucleus": "119Sn"}, "method": {"name": "r²SCAN", "program": "dft", "known_error": "In our tests its isomer shifts missed 27 measured ones by 0.12 mm/s on average, and its splittings were typically a quarter off, and too large for tin(II)."}, "notes": ["The parameters are for atoms at rest. Velocities are for the γ ray of 23.87 keV. The splitting has the sign of eQVzz, for the excited level's tabulated quadrupole moment Q of −132 mb (Stone, IAEA, INDC(NDS)-0833, 2021).", "The isomer shift is against CaSnO₃ or SnO₂, from the density at the nucleus by a straight line that is fitted to the measured shifts of 27 sites. How well it ranks similar crystals hasn't been tested.", "Spin–orbit coupling is left out, which can move the gradients at and beside Sn. In our tests it moved some heavy elements' by next to nothing, and Bi's in Bi₂Se₃ by over half.", "The remaining notes are on the crystal's structure and ground state.", "The crystal's relaxation began in space group C2/c with 12 atoms in the primitive cell, and ended within 0.03 Å of the higher symmetry of space group Fddd."], "values": {"sites": {"Sn": {"isomer_shift_mm_per_s": 1.57, "quadrupole_splitting_mm_per_s": -0.41, "Vzz_1e21_V_per_m2": 4.94, "asymmetry": 0.15, "Vzz_axis": "along c (towards a neighbouring Pd)"}}}, "structure": {"origin_choice": 2, "cell": {"a": 5.619, "b": 7.74, "c": 16.845}, "sites": [["Li", "8a", 0.125, 0.125, 0.125], ["Li", "16g", 0.125, 0.125, 0.2914], ["Pd", "16g", 0.125, 0.125, 0.4548], ["Sn", "8b", 0.125, 0.125, 0.625]], "relaxed_in": "r²SCAN", "starting_structure": "a calculated one from the Alexandria database"}, "ground_state": {"method": "r²SCAN", "program": "dft", "energy_above_hull_meV_per_atom": 3, "magnetic_order": "none"}, "notes_on_the_results": {"notes": ["By Löwdin's projections, Sn's valence shell holds 1.40 s and 3.39 p electrons, of which the p orbital along the axis of Vzz holds 1.07 electrons, and the two across it 1.16 each on average. These counts move charge from anions to cations, so they compare only between sites with like neighbours, and to about 0.03 electron. In our tests an imbalance of under 0.2 electron followed the gradient poorly. In a few test crystals an s electron was worth about +3.6 mm/s of shift, and a p electron −0.4."]}, "run_times": {"this_property": ["r²SCAN single point with electric field gradients, 2 runs (12 atoms): 14 s (540 k-points) and 20 s (1,183 k-points) on 16 vCPUs (Intel Xeon).", "r²SCAN single point (12 atoms, 540 k-points): 15 s on 16 vCPUs (Intel Xeon).", "Together these used 13 vCPU-minutes."]}}